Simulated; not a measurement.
{"formula": "AsTeO5", "space_group": "C2/c", "property": "relaxed structure and formation energy", "method": {"name": "r²SCAN", "program": "our DFT code", "known_error": "On oxides and halides in our tests, it missed measured formation enthalpies by 0.07 eV per atom and volumes by 1% on average. Its competing phases and elements may have used any of our builds. Put on one zero, their energies agreed within 0.13 meV per atom in nine of ten, but about one magnetic run in fifty ended in another state."}, "notes": ["A learned potential took the relaxation's first steps, and DFT finished it. No distortion of lower symmetry was looked for, except any that an order of spins or orbitals brings, so the crystal may be unstable against one.", "The values with spin–orbit coupling rest on a further run, with no atom moved. All the others leave it out. In our tests on six compounds, our DFT code and VASP differed by 0.01 eV per atom on average in the coupling's effect on the formation energy.", "The hull is built from a list of measured and predicted phases of these elements, in the same method. Most of those were relaxed by a learned potential and then loosely by DFT, which in a few left the potential's cell as it was.", "The states at the Fermi level are averaged over about 0.1 eV.", "A label such as O1 counts that element's sites, in the structure's order."], "caution": "Some of these results are doubtful; see the notes after them.", "structure": {"cell": {"a": 7.009, "b": 8.656, "c": 7.442, "beta": 115.43}, "sites": [["As", "4e", 0, 0.3258, 0.25], ["Te", "4a", 0, 0, 0], ["O", "4e", 0, 0.9299, 0.25], ["O", "8f", 0.1024, 0.2159, 0.1236], ["O", "8f", 0.1892, 0.4384, 0.4198]], "relaxed_in": "r²SCAN", "before_relaxation": {"source": "a calculated one from the Alexandria database", "space_group": "C2/c", "cell": {"a": 7.122, "b": 8.797, "c": 7.522, "beta": 115.63}, "sites": [["As", "4e", 0, 0.3244, 0.25], ["Te", "4a", 0, 0, 0], ["O", "4e", 0, 0.9294, 0.25], ["O", "8f", 0.1039, 0.2152, 0.1225], ["O", "8f", 0.1903, 0.4381, 0.4211]]}}, "values": {"formation_energy_eV_per_atom": -1.023, "energy_above_hull_meV_per_atom": 85, "cohesive_energy_eV_per_atom": 3.79, "band_gap_eV": 0.0, "states_at_fermi_level_per_eV_per_atom": 0.06, "unenhanced_sommerfeld_coefficient_mJ_per_K2_per_mol_of_atoms": 0.15, "density_g_per_cm3": 4.6, "volume_Å3_per_atom": 14.56, "magnetic_order": "none", "formation_energy_with_spin_orbit_eV_per_atom": -1.011, "band_gap_with_spin_orbit_eV": 0.0, "states_at_fermi_level_with_spin_orbit_per_eV_per_atom": 0.06, "dimensions_of_bonding": 3, "is_polar": false, "nearest_neighbours_Å": {"As–O": 1.69, "Te–O": 1.96}, "neighbours": {"As": "4 O (2 at 1.69 and 2 at 1.70 Å) [AsO₄ tetrahedron]", "Te": "6 O (2 at 1.96 and 4 at 2.07 Å) [TeO₆ octahedron, angles 86 to 94°]", "O1": "2 Te at 1.96 Å (144° apart)", "O2": "1 As at 1.70 Å and 1 Te at 2.07 Å (As–O–Te 127°)", "O3": "1 As at 1.69 Å and 1 Te at 2.07 Å (As–O–Te 139°)"}, "lowest_mixture_of_other_formulas": [{"formula": "As2Te3O11", "space_group": "P-1", "share_of_atoms": 0.381, "formation_energy_eV_per_atom": -1.152, "structure_is_from": "the Materials Project"}, {"formula": "As2O5", "space_group": "P2_12_12_1", "share_of_atoms": 0.333, "formation_energy_eV_per_atom": -1.209, "structure_is_from": "the Materials Project"}, {"formula": "TeO3", "space_group": "R-3c", "share_of_atoms": 0.286, "formation_energy_eV_per_atom": -0.932, "structure_is_from": "the Materials Project"}], "energy_above_that_mixture_meV_per_atom": 85}, "notes_on_the_results": {"notes": ["Through its 4 O, As shares corners with 4 Te. Through its 6 O, Te shares corners with 4 As and 2 Te (Te–O–Te 144°).", "The formation energy is relative to black As (not its usual form), trigonal Te and O₂ molecules.", "Another structure of this formula, one built by analogy with a form of PTeO₅, in space group Pnma, lies 4 meV per atom above the crystal, which counts as a tie, and its volume is about 3% smaller.", "No moments survive from a start with parallel spins.", "It has no gap, as the valence and conduction bands overlap, by at least 0.55 eV.", "With spin–orbit coupling it has no gap, as the valence and conduction bands overlap by at least 0.55 eV. Without it there is none, as they overlap by at least 0.55 eV. The two overlaps come from different k-points, so a change in them needn't all be the coupling's.", "By the formula's charges, its Te has a partly filled s shell, so in the real crystal those ions may split into two valences and open a gap. In our tests BaBiO₃, SrBiO₃ and BiO₂ were metals with one Bi site, but had gaps in lower forms with two."]}, "run_times": {"relaxation_and_ground_state": ["The learned potential PET-MAD, first guess at the structure, which DFT may not use (14 atoms): 16 s on 4 vCPUs (AMD EPYC).", "Our DFT code, r²SCAN single point, 3 runs (14 atoms): from 12 s (96 k-points, light settings) to 20 s (96 k-points, spin-polarised, light settings) on 4 vCPUs (AMD EPYC), summing to 48 s.", "Our DFT code, r²SCAN single point (14 atoms, 504 k-points): 13 s on 16 vCPUs (AMD EPYC).", "Our DFT code, r²SCAN relaxation, 2 runs (14 atoms): 12 s (96 k-points, 6 steps) and 12 s (180 k-points, 2 steps) on 16 vCPUs (AMD EPYC).", "Our DFT code, r²SCAN single point with band energies, 2 runs (14 atoms, 245 k-points): 10 s (bands at 10 k-points) and 17 s (bands at 347 k-points) on 16 vCPUs (AMD EPYC).", "Our DFT code, r²SCAN single point with density of states (14 atoms, 96 k-points, 768-point k-mesh for the density of states): 8 s on 16 vCPUs (AMD EPYC).", "Our DFT code, r²SCAN+SOC single point with density of states (14 atoms, 96 k-points, 768-point k-mesh for the density of states): 44 s on 16 vCPUs (AMD EPYC).", "Our DFT code, r²SCAN+SOC single point with band energies (14 atoms, 96 k-points, bands at 12 k-points): 26 s on 16 vCPUs (AMD EPYC).", "Together these used 42 vCPU-minutes."]}}